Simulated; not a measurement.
{"series": "Ions by the loss of H from SiHFBrₙ, in the gas", "what_changes": "the number of Br ligands, n", "about": "These values are gathered from the members' own records, and the series may have further members that aren't given here. A pair of members is compared in the methods that have both. The methods disagree on it if two put it in opposite orders, each by more than any stated margin, and it's otherwise too close to tell if one is within that margin. Signs are counted likewise. A percentage is null where the mean size is within the margin. Agreement between methods doesn't show that they're right.", "quantities": [{"quantity": "the threshold at 0 K of dissociative attachment, with the electron on what is lost, in eV", "methods_and_checks": ["A threshold is the least energy that an electron has to bring for the parts at rest, with no barrier or resonance calculated, and a negative one means that the step gives out energy. Single points in PySCF, in a triple-zeta basis with diffuse functions (quadruple zeta for CCSD(T)), on ωB97X-D3(BJ) structures, with a shared spin–orbit shift and, unless the value is vertical, zero-point energy. A member may never have been made. Each ion has the lowest form that any start reached. Other isomers weren't searched for, and may lie lower. Thresholds of attachment aren't checked against measurements."], "members": [{"member": "e⁻ + SiHF → SiF + H⁻", "ωB97M-V": 2.42, "PBE0-D3(BJ)": 2.4, "r²SCAN-D4": 2.34, "B2GP-PLYP-D3(BJ)": 2.54, "CCSD(T)": 2.44}, {"member": "e⁻ + SiHFBr → SiFBr + H⁻", "ωB97M-V": 0.97, "PBE0-D3(BJ)": 1.38, "r²SCAN-D4": 1.43, "B2GP-PLYP-D3(BJ)": 1.38, "CCSD(T)": 1.16}, {"member": "e⁻ + SiHFBr2 → SiFBr2 + H⁻", "ωB97M-V": 3.14, "PBE0-D3(BJ)": 3.09, "r²SCAN-D4": 2.99, "B2GP-PLYP-D3(BJ)": 3.28, "CCSD(T)": 3.2}], "agreement": {"margin": 0.05, "all methods": {"on_each_member's_sign": {"agree": 3, "disagree": 0}, "on_each_pair's_order": {"agree": 3, "disagree": 0}}, "PBE0-D3(BJ) against ωB97M-V": {"on_each_member's_sign": {"agree": 3, "disagree": 0}, "on_each_pair's_order": {"agree": 3, "disagree": 0}, "mean_difference": 0.113, "mean_absolute_difference_as_percent_of_the_mean_size": 7.4, "mean_absolute_difference_in_changes_between_members_as_percent_of_their_mean_size": 21.2}, "r²SCAN-D4 against ωB97M-V": {"on_each_member's_sign": {"agree": 3, "disagree": 0}, "on_each_pair's_order": {"agree": 3, "disagree": 0}, "mean_difference": 0.0767, "mean_absolute_difference_as_percent_of_the_mean_size": 10.6, "mean_absolute_difference_in_changes_between_members_as_percent_of_their_mean_size": 28.1}, "B2GP-PLYP-D3(BJ) against ωB97M-V": {"on_each_member's_sign": {"agree": 3, "disagree": 0}, "on_each_pair's_order": {"agree": 3, "disagree": 0}, "mean_difference": 0.223, "mean_absolute_difference_as_percent_of_the_mean_size": 10.3, "mean_absolute_difference_in_changes_between_members_as_percent_of_their_mean_size": 13.4}, "CCSD(T) against ωB97M-V": {"on_each_member's_sign": {"agree": 3, "disagree": 0}, "on_each_pair's_order": {"agree": 3, "disagree": 0}, "mean_difference": 0.09, "mean_absolute_difference_as_percent_of_the_mean_size": 4.1, "mean_absolute_difference_in_changes_between_members_as_percent_of_their_mean_size": 7.8}}}, {"quantity": "the threshold at 0 K of dissociative ionisation, in eV", "methods_and_checks": ["A threshold is the least energy that an electron has to bring for the parts at rest, with no barrier or resonance calculated, and a negative one means that the step gives out energy. Single points in PySCF, in a triple-zeta basis with diffuse functions (quadruple zeta for CCSD(T)), on ωB97X-D3(BJ) structures, with a shared spin–orbit shift and, unless the value is vertical, zero-point energy. A member may never have been made. Each ion has the lowest form that any start reached. Other isomers weren't searched for, and may lie lower. The check that follows covers only the members that are marked as within it. On 16 measured thresholds of dissociative ionisation (of halomethanes, three hydrides and three carbonyls), ωB97M-V is off by a mean of 0.25 eV (2.1%), which passes the limit of 3% that was set beforehand, as do its trends."], "members": [{"member": "e⁻ + SiHF → SiF⁺ + H + 2 e⁻", "ωB97M-V": 10.34, "PBE0-D3(BJ)": 10.51, "r²SCAN-D4": 10.58, "B2GP-PLYP-D3(BJ)": 10.39, "CCSD(T)": 10.52}, {"member": "e⁻ + SiHFBr → SiFBr⁺ + H + 2 e⁻", "ωB97M-V": 11.61, "PBE0-D3(BJ)": 11.68, "r²SCAN-D4": 11.7, "B2GP-PLYP-D3(BJ)": 11.64, "CCSD(T)": 11.75}, {"member": "e⁻ + SiHFBr2 → SiFBr2⁺ + H + 2 e⁻", "ωB97M-V": 11.74, "PBE0-D3(BJ)": 11.68, "r²SCAN-D4": 11.71, "B2GP-PLYP-D3(BJ)": 11.68, "CCSD(T)": 11.81}], "agreement": {"margin": 0.05, "all methods": {"on_each_member's_sign": {"agree": 3, "disagree": 0}, "on_each_pair's_order": {"agree": 2, "disagree": 0, "too_close_to_tell": 1}}, "PBE0-D3(BJ) against ωB97M-V": {"on_each_member's_sign": {"agree": 3, "disagree": 0}, "on_each_pair's_order": {"agree": 2, "disagree": 0, "too_close_to_tell": 1}, "mean_difference": 0.06, "mean_absolute_difference_as_percent_of_the_mean_size": 0.9, "mean_absolute_difference_in_changes_between_members_as_percent_of_their_mean_size": 16.4}, "r²SCAN-D4 against ωB97M-V": {"on_each_member's_sign": {"agree": 3, "disagree": 0}, "on_each_pair's_order": {"agree": 2, "disagree": 0, "too_close_to_tell": 1}, "mean_difference": 0.1, "mean_absolute_difference_as_percent_of_the_mean_size": 1.1, "mean_absolute_difference_in_changes_between_members_as_percent_of_their_mean_size": 19.3}, "B2GP-PLYP-D3(BJ) against ωB97M-V": {"on_each_member's_sign": {"agree": 3, "disagree": 0}, "on_each_pair's_order": {"agree": 2, "disagree": 0, "too_close_to_tell": 1}, "mean_difference": 0.00667, "mean_absolute_difference_as_percent_of_the_mean_size": 0.4, "mean_absolute_difference_in_changes_between_members_as_percent_of_their_mean_size": 7.9}, "CCSD(T) against ωB97M-V": {"on_each_member's_sign": {"agree": 3, "disagree": 0}, "on_each_pair's_order": {"agree": 3, "disagree": 0}, "mean_difference": 0.13, "mean_absolute_difference_as_percent_of_the_mean_size": 1.2, "mean_absolute_difference_in_changes_between_members_as_percent_of_their_mean_size": 7.9}}}, {"quantity": "the threshold at 0 K of dissociative attachment, with the electron on what remains, in eV", "methods_and_checks": ["A threshold is the least energy that an electron has to bring for the parts at rest, with no barrier or resonance calculated, and a negative one means that the step gives out energy. Single points in PySCF, in a triple-zeta basis with diffuse functions (quadruple zeta for CCSD(T)), on ωB97X-D3(BJ) structures, with a shared spin–orbit shift and, unless the value is vertical, zero-point energy. A member may never have been made. Each ion has the lowest form that any start reached. Other isomers weren't searched for, and may lie lower. Thresholds of attachment aren't checked against measurements."], "members": [{"member": "e⁻ + SiHF → SiF⁻ + H", "ωB97M-V": 2.44, "PBE0-D3(BJ)": 2.03, "r²SCAN-D4": 1.99, "B2GP-PLYP-D3(BJ)": 2.28, "CCSD(T)": 2.33}, {"member": "e⁻ + SiHFBr → SiFBr⁻ + H", "ωB97M-V": 0.9, "PBE0-D3(BJ)": 0.9, "r²SCAN-D4": 1.01, "B2GP-PLYP-D3(BJ)": 0.97, "CCSD(T)": 0.97}, {"member": "e⁻ + SiHFBr2 → SiFBr2⁻ + H", "ωB97M-V": 0.83, "PBE0-D3(BJ)": 0.82, "r²SCAN-D4": 0.92, "B2GP-PLYP-D3(BJ)": 0.89, "CCSD(T)": 0.95}], "agreement": {"margin": 0.05, "all methods": {"on_each_member's_sign": {"agree": 3, "disagree": 0}, "on_each_pair's_order": {"agree": 2, "disagree": 0, "too_close_to_tell": 1}}, "PBE0-D3(BJ) against ωB97M-V": {"on_each_member's_sign": {"agree": 3, "disagree": 0}, "on_each_pair's_order": {"agree": 3, "disagree": 0}, "mean_difference": -0.14, "mean_absolute_difference_as_percent_of_the_mean_size": 10.1, "mean_absolute_difference_in_changes_between_members_as_percent_of_their_mean_size": 25.5}, "r²SCAN-D4 against ωB97M-V": {"on_each_member's_sign": {"agree": 3, "disagree": 0}, "on_each_pair's_order": {"agree": 3, "disagree": 0}, "mean_difference": -0.0833, "mean_absolute_difference_as_percent_of_the_mean_size": 15.6, "mean_absolute_difference_in_changes_between_members_as_percent_of_their_mean_size": 34.8}, "B2GP-PLYP-D3(BJ) against ωB97M-V": {"on_each_member's_sign": {"agree": 3, "disagree": 0}, "on_each_pair's_order": {"agree": 3, "disagree": 0}, "mean_difference": -0.01, "mean_absolute_difference_as_percent_of_the_mean_size": 7.0, "mean_absolute_difference_in_changes_between_members_as_percent_of_their_mean_size": 14.3}, "CCSD(T) against ωB97M-V": {"on_each_member's_sign": {"agree": 3, "disagree": 0}, "on_each_pair's_order": {"agree": 2, "disagree": 0, "too_close_to_tell": 1}, "mean_difference": 0.0267, "mean_absolute_difference_as_percent_of_the_mean_size": 7.2, "mean_absolute_difference_in_changes_between_members_as_percent_of_their_mean_size": 14.3}}}]}